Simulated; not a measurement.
{"formula": "Y4Sb3Te", "space_group": "Pm-3m", "property": "orbital make-up of the electronic states", "method": {"name": "r²SCAN+rVV10, with Löwdin's projections of the states", "program": "our DFT code", "known_error": "In our tests on 61 crystals, our DFT code and VASP agreed within 0.05 eV on a centre and 1 point on a share nine times in ten, but another choice of orbitals often changes a share by 10 to 60% of itself, and typically moves a centre by 0.1 eV, or by 0.3 for an early metal's d and 0.7 for a metal's p."}, "notes": ["Our DFT code projects the states on free atoms' orbitals, made orthogonal by Löwdin's method, and our own script averages over energy, so counts and shares are approximate.", "A shell's centre is the mean energy of the middle 80% of its filled states, over all its element's atoms, and its marks are the means around their 10% and 90% points. Its count includes its share of the bonds, so a formally empty shell has one too.", "Energies are from the Fermi level, and states are counted down to −17 eV. A shell may have gaps between its marks, so its centre is a mean and needn't be a level. Weight in a distant band can pull a mark far out, and the centre too.", "Densities of states are of both spins, and are converged to about 5%, except beside narrow peaks and in dips. Those at the Fermi level are averaged over about 0.1 eV, so beside a steep edge they take in its tail.", "The rest of the states lies in shells that aren't named, such as most elements' outer s, or in no orbital, as between the atoms. Most metals' empty p shells aren't projected on, so their neighbours' counts and shares take in part of that weight.", "The d shell of Y is wide enough to take in part of the neighbours' states, so its weight in the filled states and at the Fermi level can be too high.", "These states are calculated without spin–orbit coupling, which would split Sb 5p and Te 5p."], "structure": {"cell": {"a": 6.169}, "sites": [["Y", "1a", 0, 0, 0], ["Y", "3c", 0, 0.5, 0.5], ["Sb", "3d", 0.5, 0, 0], ["Te", "1b", 0.5, 0.5, 0.5]], "relaxed_in": "r²SCAN+rVV10", "starting_structure": "a calculated one from the Alexandria database"}, "values": {"filled_shells": {"Y 4d": {"electrons_per_atom": 2.0, "centre_eV": -3.19, "lower_mark_eV": null, "upper_mark_eV": -1.0}, "Sb 5s": {"electrons_per_atom": 1.5, "centre_eV": -9.68, "lower_mark_eV": -10.2, "upper_mark_eV": -8.9}, "Sb 5p": {"electrons_per_atom": 3.9, "centre_eV": -2.79, "lower_mark_eV": -4.3, "upper_mark_eV": -1.7}, "Te 5s": {"electrons_per_atom": 1.6, "centre_eV": -12.74, "lower_mark_eV": -12.9, "upper_mark_eV": -12.4}, "Te 5p": {"electrons_per_atom": 4.5, "centre_eV": -4.42, "lower_mark_eV": -5.2, "upper_mark_eV": -2.9}}, "states_at_the_fermi_level_per_eV_per_atom": 0.24, "mean_states_per_eV_per_atom_in_ranges_from_the_fermi_level": {"−1.5 to 0 eV": 0.16, "−0.3 to 0 eV": 0.2, "0 to 0.3 eV": 0.29, "0 to 1.5 eV": 0.56}, "shares_at_the_fermi_level_percent": {"Y 4d": 80, "Sb 5p": 11, "Te 5p": 3, "the rest": 5}, "states_at_the_fermi_level_per_eV_per_atom_of_its_element": {"Y 4d": 0.38, "Sb 5s": 0.002, "Sb 5p": 0.07, "Te 5s": 0.003, "Te 5p": 0.051}}, "ground_state": {"method": "r²SCAN+rVV10", "program": "our DFT code", "energy_above_hull_meV_per_atom": 6, "magnetic_order": "none"}, "notes_on_the_results": {"notes": ["Part of Y 4d lies far down, among the s bands, which pull its lower mark down to −8.1 eV, so that isn't given as a value.", "Within 1.5 eV of the Fermi level the density of states, per eV and atom and averaged over about 0.1 eV, is highest (1.04) at +1.45 eV. Within 1.5 eV of the Fermi level it is lowest (0.076) at −0.80 eV."]}, "run_times": {"this_property": ["Our DFT code, r²SCAN+rVV10 single point with density of states (8 atoms, 6×6×6 k-mesh, 11×11×11 k-mesh for the density of states): 28 s on 4 vCPUs (Intel Xeon)."]}}